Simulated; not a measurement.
{"formula": "BaZrO3", "space_group": "Pm-3m", "property": "the electronic and static permittivities, Born charges and optical vibrations at Γ", "method": {"name": "the dielectric response, starting from the crystal as relaxed in revPBE", "program": "our DFT code", "run_in": "revPBE", "as_run": ["Our DFT code calculated the response to a field and the vibrations at Γ by perturbation theory in revPBE, for the relaxed crystal."], "by_quantity": ["birefringence: revPBE, of the electrons alone, at long wavelengths; in size", "refractive index: revPBE, of the electrons alone, at long wavelengths"], "in_general": "Perturbation theory gives the electronic permittivity and, except in most magnets, the Born charges. Where it can't take the ground state's functional, another stands in. Harmonic vibrations give the ions' part. Against measurements, r²SCAN's electronic permittivity was typically 5% off (HSE06's 2%), at worst 31% high or 66% low, and the top frequency 3%. Across 120 crystals, r²SCAN's static permittivity was typically 4% off below 20, and 21% above. Our DFT code gives the electrons' response and force constants. A repeat uses VASP. Our own scripts take slopes where runs give only forces or Berry phases, impose symmetry and sum rules, find the modes, and apply Gonze and Lee's formulas."}, "notes": ["Our DFT code calculated the response to a field and the vibrations at Γ by perturbation theory in revPBE, for the relaxed crystal."], "values": {"electronic_permittivity": 4.85, "static_permittivity": 97.3, "refractive_index": 2.203, "birefringence": 0, "lowest_optical_vibration_at_Γ_in_cm⁻¹": 81, "highest_vibration_at_Γ_without_the_longitudinal_shift_in_cm⁻¹": 453, "highest_vibration_at_Γ_with_the_longitudinal_shift_in_cm⁻¹": 644}, "structure": {"cell": {"a": 4.252}, "sites": [["Ba", "1a", 0, 0, 0], ["Zr", "1b", 0.5, 0.5, 0.5], ["O", "3c", 0, 0.5, 0.5]], "relaxed_in": "revPBE", "starting_structure": "a measured one from the Crystallography Open Database"}, "notes_on_the_results": {"notes": ["Electronic permittivity ε∞, with the ions held: 4.85. Well below the gap and above the vibrations, the mean gives a refractive index of 2.203.", "Born charges in e, as means over directions: Ba +2.75, Zr +6.12, O −2.96 (principal values −4.88, −2.00 and −2.00).", "Static permittivity, with the ions free and the cell held: 97.3. Of the 92.5 that the ions add to the mean, 64.4 comes from the vibration at 81 cm⁻¹ (kinetic energy 51% O and 42% Ba) and 26.3 from that at 170 cm⁻¹ (59% Zr and 32% O). The polar vibrations' mean frequency, weighted by what each adds and taken over inverse squares, is 93 cm⁻¹.", "Optical vibrations at Γ, without the longitudinal shift, in cm⁻¹: 81* (×3), 170* (×3), 191 (×3), 453* (×3). Those marked * are infrared-active. The lowest one's kinetic energy is 51% O and 42% Ba, and the highest one's 100% O. With the field that a long polar wave brings, the highest frequency in any direction is 644 cm⁻¹, and that vibration's kinetic energy is 87% O and 12% Zr."]}, "run_times": {"this_calculation": ["Our DFT code, revPBE DFPT Γ-point phonons, permittivity and Born charges with their ground state (5 atoms, 108 k-points, 144-point k-mesh for the field's response in a reduced basis): 28 s on 4 vCPUs (Intel Xeon)."]}}